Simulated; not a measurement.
{"formula": "CaLaGa2", "space_group": "P4/mmm", "property": "plasma frequency and Fermi velocity", "method": {"name": "r²SCAN", "program": "The DFT code and BoltzTraP2 26.3.1", "known_error": "In our tests on 28 metals, its plasma frequencies missed the measured ones by 13% in the median and were mostly too high, most of all in the magnets Fe and FeSn, at 1.7 and 2.6 times the measured."}, "notes": ["BoltzTraP2 interpolated the bands from 476 irreducible k-points. The sums over the Fermi surface are at 300 K, without spin–orbit coupling. The plasma frequency is Drude's, unscreened. All electrons are taken to have one mean free path λ, which isn't calculated. Correlations that make electrons heavier are left out."], "caution": "The crystal's structure or ground state is in some doubt; see the notes after the results.", "values": {"plasma_frequency_eV": 4.44, "rms_fermi_velocity_1e5_m_per_s": 5.78, "resistivity_times_mean_free_path_1e-16_ohm_m2": 15.4, "lowest_plasma_frequency_eV": 4.36, "highest_plasma_frequency_eV": 4.61, "resistivity_times_mean_free_path_along_best_axis_1e-16_ohm_m2": 13.7, "resistivity_times_mean_free_path_along_worst_axis_1e-16_ohm_m2": 16.4}, "structure": {"cell": {"a": 3.689, "c": 7.512}, "sites": [["Ca", "1a", 0, 0, 0], ["La", "1b", 0, 0, 0.5], ["Ga", "2h", 0.5, 0.5, 0.2358]], "relaxed_in": "r²SCAN", "starting_structure": "a calculated one from the Alexandria database"}, "ground_state": {"method": "r²SCAN", "program": "dft", "energy_above_hull_meV_per_atom": 95, "magnetic_order": "none"}, "notes_on_the_results": {"notes": ["The plasma frequency is 4.36 eV in the ab plane and 4.61 along c, with a root mean square of 4.44. On their own k-mesh, these sums have 0.58 states per eV and atom at the Fermi level.", "The resistivity times λ is 16.4 × 10⁻¹⁶ Ω m² in the ab plane and 13.7 along c, with a harmonic mean of 15.4.", "The remaining notes are on the crystal's structure and ground state.", "Another structure of this formula, one from OQMD in space group Amm2, lies 73 meV per atom below the crystal."]}, "run_times": {"this_property": ["r²SCAN single point with band energies, 5 runs (4 atoms, 432 k-points): from 12 s (bands at 84 k-points) to 44 s (bands at 320 k-points) on 4 vCPUs (Intel Xeon), summing to 2.0 min.", "BoltzTraP2, band interpolation and Boltzmann transport, 3 runs (4 atoms, 5 bands): from 7 s (84 irreducible k-points) to 8 s (476 irreducible k-points) on 4 vCPUs (AMD EPYC), summing to 23 s.", "Together these used 9.5 vCPU-minutes."]}}